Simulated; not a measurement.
{"formula": "Y2WO6", "space_group": "P2_12_12_1", "property": "point defect", "of": {"defect": "Nb on W's site"}, "method": {"name": "DD-RSH-CAM supercell at one k-point, with the atoms held where r²SCAN left them after a search in PBEsol, and corrected for its size", "program": "VASP 6.6.1, with our DFT code for the band gap and the permittivities, and pydefect 0.10.1 for the correction", "known_error": "Four deep acceptors' levels were 0.4 to 1.2 eV deeper than measured."}, "notes": ["Charges from +3 to −1 were calculated, in a supercell of 72 atoms whose images lie 10.4 Å apart. There, at one mean-value k-point, away from Γ, VASP relaxed 15 defect structures with PBEsol, and then, with r²SCAN, the best at each charge that the defect held. A relaxation stops, often at its first step in the second functional, once it is predicted to gain under 4 meV more in the first or 8 meV in the second, and that gain is counted. One that runs out of steps may have up to 50 meV left. The size correction (after Kumagai and Oba) uses a static permittivity of 16.9 to 19.6 by axis.", "VASP then ran DD-RSH-CAM on five of the defect's structures and on the perfect cell, with the atoms held. Those are the states that were stable in r²SCAN or might become so, with any other spin that lay lowest in PBEsol but that neither of the two could hold, and the hybrid hasn't tested any other charge. The valence-band top is the perfect cell's highest level, moved by r²SCAN's step from its k-point to the true top, and the gap of 6.2 eV is DD-RSH-CAM's by our DFT code. These values leave out spin–orbit coupling, which narrows the ground state's gap by 0.08 eV. DD-RSH-CAM's share of exact exchange falls from 100% at short range to 23% at long range, which is the inverse of the crystal's electronic permittivity, and is half way between at 0.3 Å. Where a band edge is made of d levels whose shell isn't full, DD-RSH-CAM's gap can be far too wide: by 1 to 3 eV in the monoxides from MnO to NiO (Liu et al., 2020, J. Phys.: Condens. Matter 32, 015502). In our tests it is 0.7 eV too wide in TiO₂, whose shell is empty, and in LiCoO₂, whose cobalt has no moment, it is 6.5 eV where HSE06 gives 4.2.", "Where Nb has a partly filled d or f shell, its levels are less sure, since its structures and spins come from semilocal functionals, and a hybrid too can misplace such a shell.", "This Nb has no valence electron left to give once the defect's charge is −1, so at +1 the further holes are on the host's atoms. Only the nearest neighbours are listed, so longer bonds may be left out.", "The remaining notes are on the crystal's structure and ground state.", "A real form can lie above another if it is made at high pressure or temperature. DFT can also misrank two forms, as r²SCAN puts rutile above anatase, and hcp Co above bcc.", "In a wide-gap oxide of Ti, V, Nb, Ta, Mo or W, the gap in r²SCAN is typically 0 to 15% below the measured edge of absorption, by our tests."], "caution": "Some of these results are doubtful; see the notes after them.", "values": {"host_band_gap_eV": 6.24, "stable_charges": null, "transition_levels": [{"charges": "+2/+1", "above_valence_band_eV": null, "below_conduction_band_eV": null}, {"charges": "+1/0", "above_valence_band_eV": null, "below_conduction_band_eV": null}, {"charges": "0/-1", "above_valence_band_eV": 2.19, "below_conduction_band_eV": 4.05}]}, "structure": {"cell": {"a": 5.22, "b": 9.049, "c": 9.905}, "sites": [["Y", "4a", 0.0196, 0.103, 0.4656], ["Y", "4a", 0.0369, 0.2195, 0.8719], ["W", "4a", 0.0392, 0.495, 0.3471], ["O", "4a", 0.0827, 0.8439, 0.0307], ["O", "4a", 0.1749, 0.9528, 0.2965], ["O", "4a", 0.1831, 0.6374, 0.8194], ["O", "4a", 0.1932, 0.6392, 0.2365], ["O", "4a", 0.2307, 0.1129, 0.0679], ["O", "4a", 0.2525, 0.4102, 0.9936]], "relaxed_in": "r²SCAN", "starting_structure": "a measured one from the Crystallography Open Database"}, "ground_state": {"method": "r²SCAN", "program": "our DFT code", "energy_above_hull_meV_per_atom": 16, "magnetic_order": "none"}, "notes_on_the_results": {"notes": ["The study in r²SCAN has these doubts. The closed shell at a charge of +1 came out unstable beside a stable open one, from whose structure it wasn't started. So a lower form or spin of it may have been missed, and its energy and levels aren't settled. The hybrid ran only on its structures, so a level beside a charge of +1 isn't settled here either.", "As the Fermi level rises through the gap, the defect's charge seems to go from +2 to +1, then 0, then −1. (+2/+1) isn't settled, and came out 1.19 eV above the valence-band top and 5.04 eV below the conduction-band bottom. (+1/0) isn't settled, and came out 1.47 eV above the valence-band top and 4.76 eV below the conduction-band bottom. (0/−1) lies 2.19 eV above the valence-band top and 4.05 eV below the conduction-band bottom.", "Counting from the valence-band top, the study from r²SCAN's energies, in HSE06's gap of 5.0 eV, has (+2/0) at 0.55 eV; (0/−1) at 1.24 eV. That puts (+2/0) 4.43 eV and (0/−1) 3.74 eV below HSE06's conduction-band bottom. Not all of that study's levels are settled.", "At a charge of −1, it has 6 O at 1.92 to 2.09 Å, where W had 6 O at 1.85 to 2.01 Å. At a charge of 0, with one unpaired electron and 84% of the atoms' spin on two O, it has 6 O at 1.92 to 2.08 Å, where W had 6 O at 1.85 to 2.01 Å. At a charge of +1, it has 6 O at 1.88 to 2.09 Å, where W had 6 O at 1.85 to 2.01 Å, and lies 0.4 Å off the site, and one O atom has moved 0.8 Å off its site, and two O have formed a bond of 1.54 Å. At a charge of +2, with one unpaired electron and 51% of the atoms' spin on one O, it has 6 O at 1.86 to 2.14 Å, where W had 6 O at 1.85 to 2.01 Å, and lies 0.4 Å off the site, and one O atom has moved 1.1 Å off its site, and two O have formed a bond of 1.46 Å.", "At a charge of +2, DD-RSH-CAM leaves a force of 4.9 eV/Å, net of any in the perfect cell, on an atom, so that state might gain up to some tenths of an eV by relaxing.", "The remaining notes are on the crystal's structure and ground state.", "The crystal lies 16 meV per atom above another structure of this formula, one from the Materials Project in space group P2/c."]}, "run_times": {"this_property": ["Our DFT code, r²SCAN DFPT permittivity and Born charges with their ground state (36 atoms, 24 k-points, further k-points of its own for the field's response): 25 s on 16 vCPUs (AMD EPYC).", "Our DFT code, RPA@r²SCAN dielectric matrix at one q-point with its ground state (36 atoms, 2 k-points, 1,952 empty bands, 150 eV screening cutoff): 1.9 min on 16 vCPUs (AMD EPYC).", "Our DFT code, DD-RSH-CAM single point (36 atoms, 12 k-points): 1.9 min on 16 vCPUs (AMD EPYC).", "Our DFT code, DD-RSH-CAM's screened stand-in single point with band energies (36 atoms, 12 k-points, bands at 3 k-points): 4.7 min on 16 vCPUs (AMD EPYC).", "Our DFT code, r²SCAN single point (36 atoms, 24 k-points): 27 s on 4 vCPUs (AMD EPYC).", "Our DFT code, HSE06 single point with band energies (36 atoms, 12 k-points, bands at 3 k-points): 3.7 min on 16 vCPUs (AMD EPYC).", "Our DFT code, r²SCAN single point with band energies (36 atoms, 54 k-points, bands at 4 k-points): 15 s on 16 vCPUs (AMD EPYC).", "Our DFT code, r²SCAN DFPT Γ-point phonons, permittivity and Born charges with their ground state (36 atoms, 24 k-points, further k-points of its own for the field's response): 2.8 min on 16 vCPUs (AMD EPYC).", "pydefect, finite-size charge corrections, 20 runs: 2 s each on 4 vCPUs (AMD EPYC), summing to 40 s.", "Its runs, timed or not, include those on the perfect crystal, and the semilocal search for the defect's structures."]}}